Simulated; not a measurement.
{"formula": "CsYSeS", "space_group": "P6_3mc", "property": "spin–orbit splittings at the band edges", "method": {"name": "r²SCAN with spin–orbit coupling", "program": "dft", "known_error": "In our tests on 11 semiconductors with no atom heavier than tellurium, r²SCAN's split-off energies were typically 5% under the measured ones (in Carrier and Wei, arXiv:cond-mat/0403409), while its gaps are usually too narrow, and its spin splittings have had only one test against measurement (Sakano et al., arXiv:1205.3005)."}, "notes": ["The bands, and so the gap, were made self-consistent with spin–orbit coupling, with no atom moved.", "The remaining notes are on the crystal's structure and ground state.", "The gap in r²SCAN+rVV10 is typically 20 to 30% too narrow, by our tests."], "values": {"r²SCAN_gap_without_the_coupling_eV": 2.33, "r²SCAN_gap_with_the_coupling_eV": 2.22, "valence_top_at": "Γ", "conduction_bottom_at": "M", "valence_spin_splitting_meV": 0, "valence_spin_splitting_coefficient_α_eV_Å": "under 0.05", "conduction_spin_splitting_meV": 0, "conduction_spin_splitting_coefficient_α_eV_Å": "under 0.05"}, "structure": {"cell": {"a": 4.134, "c": 16.313}, "sites": [["Cs", "2b", "1/3", "2/3", 0], ["Y", "2a", 0, 0, 0.2428], ["Se", "2b", "1/3", "2/3", 0.3408], ["S", "2b", "1/3", "2/3", 0.6553]], "relaxed_in": "r²SCAN+rVV10", "starting_structure": "a calculated one from the Open Quantum Materials Database"}, "ground_state": {"method": "r²SCAN+rVV10", "program": "dft", "energy_above_hull_meV_per_atom": 4, "magnetic_order": "none"}, "notes_on_the_results": {"notes": ["Without the coupling, neither edge is a threefold level that lies clear of the other bands, so no split-off energy is given.", "Spins at the valence edge: the band's two branches lie within 1 meV of each other. Near Γ they have no splitting that is linear in k, or one with a coefficient under 0.05 eV Å.", "Spins at the conduction edge: the band's two branches lie within 1 meV of each other. Near M they have no splitting that is linear in k, or one with a coefficient under 0.05 eV Å. The fit gives about 0.012, which is too small to be resolved here."]}, "run_times": {"this_property": ["r²SCAN single point, 2 runs (8 atoms): 11 s (72 k-points) and 11 s (243 k-points) on 4 vCPUs (Intel Xeon).", "r²SCAN single point with band energies, 2 runs (8 atoms, 72 k-points): 12 s (bands at 8 k-points) and 33 s (bands at 47 k-points) on 4 vCPUs (Intel Xeon).", "r²SCAN+SOC single point with band energies (8 atoms, 72 k-points, with a search for the band edges over many further k-points): 21 s on 16 vCPUs (Intel Xeon).", "Together these used 10 vCPU-minutes."]}}